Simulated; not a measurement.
{"formula": "Ni12Ga3As", "space_group": "P4/mmm", "property": "magnetic ground state among collinear orders", "method": {"name": "r²SCAN", "program": "dft", "known_error": "On metals of V to Ni other than oxides and halides in our tests, it told rightly whether a magnet has a net moment or is an antiferromagnet in 82 of 96, made strong magnets' net moments 14% too large on average, and gave moments to 13 of 22 that have no magnetic order. Its competing phases and elements may have used any of our builds. Put on one zero, their energies agreed within 0.13 meV per atom in nine of ten, but about one magnetic run in fifty ended in another state."}, "notes": ["The moments are spins alone, and a site's is that within a sphere whose radius is about 0.4 of its atom's shortest bond.", "A label such as Ni1 counts that element's sites, in the structure's order.", "Plain r²SCAN's moments in the antiferromagnetic metals that we tested were about right where the measured ones are large, but 1 to 2 μB too high where those are about 2 μB or less. Plain r²SCAN also gives moments, small or large, to many metals that have no magnetic order."], "caution": "Some of these results are doubtful; see the notes after them.", "values": {"magnetic_order": "antiferromagnetic", "kind_of_order_is_decided_in_this_method": false, "net_moment_μB_per_formula_unit": 0.0, "site_moments_μB": {"Ni1": [0.38, -0.38], "Ni3": [0.36, -0.36], "Ni4": [0.37, -0.37], "Ni5": [0.28, -0.28], "Ga1": [0.03, -0.03]}, "list_of_orders": [{"order": "the ground state's order (spins opposed in 1/3 of the bridged Ni5–Ni5 pairs at 3.54 Å)", "energy_meV_per_magnetic_atom": -2.1}, {"order": "parallel spins", "energy_meV_per_magnetic_atom": 0}, {"order": "no moments", "energy_meV_per_magnetic_atom": 17.7}]}, "structure": {"cell": {"a": 3.535, "c": 14.202}, "sites": [["Ni", "1a", 0, 0, 0], ["Ni", "1b", 0, 0, 0.5], ["Ni", "2g", 0, 0, 0.2507], ["Ni", "4i", 0, 0.5, 0.1247], ["Ni", "4i", 0, 0.5, 0.3751], ["Ga", "1c", 0.5, 0.5, 0], ["Ga", "2h", 0.5, 0.5, 0.2481], ["As", "1d", 0.5, 0.5, 0.5]], "relaxed_in": "r²SCAN", "starting_structure": "a calculated one from the Alexandria database"}, "ground_state": {"method": "r²SCAN", "program": "dft", "energy_above_hull_meV_per_atom": 10}, "notes_on_the_results": {"notes": ["By their coarse meshes of k-points, the list's energies can be several meV off.", "The magnetic order is undecided, since the lowest states are too close to rank with confidence. One of them has a net moment of 2.7 μB per formula unit, and the values are for another. Spins are parallel out to 2.51 Å, and opposed in 1/5 of the Ni5–Ni5 pairs at 3.54 Å and in none of the Ni4–Ni5 pairs at 3.56 Å. DFT often gives a metal weak moments that the real one lacks, so this one's may not be real.", "This is the lowest state found from ten collinear starts. The list's distances and energies, per magnetic atom, are from rougher runs with fewer k-points, on the structure relaxed from parallel spins. With the full k-points, and relaxed only where that promised a gain, this state lies 2.1 meV per magnetic atom below parallel spins. Relaxing this order promised next to no gain, so its structure is the one to which the parallel start relaxed. The atoms that count as magnetic here are 11/12 of the Ni."]}}